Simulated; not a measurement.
{"formula": "As2Te2Se", "space_group": "R-3m", "property": "point defect", "of": {"defect": "Te vacancy"}, "method": {"name": "r²SCAN+rVV10 supercell at one k-point, searched from several starting structures in PBEsol, corrected for its size, and set against HSE06's band edges", "program": "VASP 6.6.1, with our DFT code for the band edges and the permittivity, and pydefect 0.10.1 for the correction", "known_error": "Seven anion vacancies' levels were 0.6 eV from measured ones on average; formation energies were 0.5 eV off for Schottky and Frenkel pairs, nearly all in halides, and a like calculation of neutral oxygen vacancies was 0.8 eV off."}, "notes": ["Charges from +2 to 0 were calculated, in a supercell of 50 atoms whose images lie 10.5 Å apart. There, at one mean-value k-point, away from Γ, VASP relaxed seven defect structures with PBEsol, and then, with r²SCAN+rVV10, the best at each charge that the defect held. A relaxation stops, often at its first step in the second functional, once it is predicted to gain under 4 meV more in the first or 8 meV in the second, and that gain is counted. One that runs out of steps may have up to 50 meV left. The size correction (after Kumagai and Oba) uses a static permittivity of 23 to over 200 by axis.", "The remaining notes are on the crystal's structure and ground state.", "Without spin–orbit coupling, a narrow gap in r²SCAN+rVV10 of a compound of Sb, Te, Hg or Tl can be too wide as well as too narrow.", "With spin–orbit coupling a gap in r²SCAN+rVV10 is usually too narrow, so it needn't be nearer the real one than the gap without."], "caution": "Some of these results are doubtful; see the notes after them.", "values": {"host_band_gap_eV": 0.82, "stable_charges": [2, 0], "further_charges_may_be_stable": true, "transition_levels": [{"charges": "+2/0", "above_valence_band_eV": 0.55, "below_conduction_band_eV": 0.27}], "formation_energy_with_fermi_level_at_valence_band_top_eV": {"+2": 0.12, "0": 1.22}, "formation_energy_with_fermi_level_in_mid_gap_eV": 0.94, "growth_for_these_energies": {"favours_the_defect": "most", "chemical_potentials_from_elements_at_0_K_eV": {"Te": -0.01}, "in_equilibrium_with": ["elemental As", "solid As₂Se₃ from the Materials Project"]}, "opposite_growth": {"chemical_potentials_from_elements_at_0_K_eV": {"Te": 0.0}, "in_equilibrium_with": ["elemental Te"], "adds_to_formation_energy_eV": 0.01}}, "structure": {"cell": {"a": 3.954, "c": 29.543}, "sites": [["As", "6c", 0, 0, 0.3898], ["Te", "6c", 0, 0, 0.2221], ["Se", "3a", 0, 0, 0]], "relaxed_in": "r²SCAN+rVV10", "starting_structure": "a calculated one, made by putting other elements into a structure from the Materials Project or the Crystallography Open Database and relaxing it with the learned potential PET-OMat"}, "ground_state": {"method": "r²SCAN+rVV10", "program": "our DFT code", "energy_above_hull_meV_per_atom": 2, "magnetic_order": "none"}, "notes_on_the_results": {"notes": ["Aligned by the mean electrostatic potential, HSE06's valence-band top lies 0.12 eV below r²SCAN+rVV10's, and its conduction-band bottom 0.12 eV above r²SCAN+rVV10's, whose gap is 0.58 eV with the supercell's settings. These values leave out spin–orbit coupling, which narrows the ground state's gap by 0.18 eV. Unless it is said below, a deep level stays put while those edges move, so its depth changes by that edge's shift.", "The level (+2/0) takes more than one electron at once (negative U), and there the charge +1 lies 0.27 eV higher by a hydrogen-like estimate.", "At a charge of +2, its 3 nearest As (at first 2.80 Å away) move about 0.25 Å outwards. At a charge of 0, its 3 nearest As (at first 2.80 Å away) move by up to 0.2 Å outwards and 0.4 Å inwards.", "These energies put the crystal 2 meV per atom above its competing phases of other formulas, which is within the functional's error, so it is taken as level with them, which narrows the chemical potentials' range or fixes them.", "No run was made at a negative charge, since the search stops where PBEsol shows no level of the defect's own for more electrons, so such a state isn't ruled out."]}, "run_times": {"this_property": ["Our DFT code, r²SCAN single point, 2 runs (5 atoms): 5 s (100 k-points) and 9 s (392 k-points) on 4 vCPUs.", "Our DFT code, r²SCAN single point with band energies, 4 runs (5 atoms): from 6 s (169 k-points, bands at 4 k-points) to 12 s (200 k-points, bands at 105 k-points) on 4 vCPUs (AMD EPYC), summing to 36 s.", "Our DFT code, HSE06 single point with band energies (5 atoms, 121 k-points, bands at 9 k-points): 1.9 min on 16 vCPUs (AMD EPYC).", "Our DFT code, r²SCAN DFPT Γ-point phonons, permittivity and Born charges with their ground state (5 atoms, 392 k-points, further k-points of its own for the field's response): 83 s on 16 vCPUs (AMD EPYC).", "Our DFT code, r²SCAN DFPT Γ-point phonons with their ground state (5 atoms, 1,250 k-points): 58 s on 16 vCPUs (AMD EPYC).", "pydefect, finite-size charge corrections, 5 runs: 3 to 4 s each on 4 vCPUs, summing to 16 s.", "Its runs, timed or not, include those on the perfect crystal, and any on an element, but not those behind its hull of competing phases."]}}